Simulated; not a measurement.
{"material": "amorphous SiO₂/largely crystalline HfO₂ with an oxide layer of 75% B and 25% Ti", "family": "dipole layers between amorphous silica and largely crystalline hafnia", "design": {"dopant": "B", "codopant": "Ti", "share": 25}, "added_cations_1e14_per_cm2": {"B": 5.44, "Ti": 1.81}, "method": "Learned potentials made this structure. NEP89 quenched the two films, and PET-MAD relaxed them, and then, with every mass set to 25 u, melted the middle of the stack at 5000 K, held it at 3200 K for 4.5 ps, cooled it to 1400 K in 9 ps and then to 100 K, and relaxed it. r²SCAN at 500 eV (PAW, Γ point, dipole correction) then relaxed it for up to 12 steps, towards 0.12 eV/Å. Atoms tagged 0 stayed where the potentials put them, and those tagged 2 moved as one body. The undoped stacks' and crystalline oxides' values were calculated beforehand in the DFT code, with the same PAW files. A threshold shift is the vacuum step of a blank, which is the same stack with a layer of HfO₂, less this stack's.", "check_against_measurements": "This method missed its check: for six elements, differences between mean shifts were 0.32 V off, where 0.25 was allowed and predicting no change gives 0.44. That supports a large change's direction, and not its size. The other quantities are unchecked. No measured shift was compared for B. Measured with Ti alone, in other stacks: about +0.25 V for 1 nm of its oxide (Maeng et al., Applied Physics Letters 96, 082905, 2010).", "limits": "There is no silicon channel, gate metal or fixed charge, and the layer was put at the interface by hand. The potentials have no explicit long-range electrostatics. PET-MAD's energies favour large dipoles more than r²SCAN's do, so it probably exaggerates differences between layers. The slab's free faces can set its gap. The melt's height is fixed by an assumed volume for each oxide, which the added thickness mostly repeats.", "note": "This is one small glass. Its step scatters from glass to glass by 0.6 to 1.2 V, depending on the layer, so only the mean of many is a prediction. A state's shares are as the DFT code divides it among the atoms, and another division would give other shares.", "zero_of_the_shifts": "The blank only adds HfO₂ to HfO₂, which should shift nothing, yet its vacuum step lies 0.26 ± 0.05 V from that of the stack with no layer, for an unknown cause. So the zero of these shifts is unsure by about that much, and those from the blank were mostly more negative than the measured ones. This layer's mean shift is negative from the blank and positive from the stack with no layer, so the calculation doesn't show which way it moves a threshold.", "threshold_shift_of_all_cells_V": {"mean": -0.088, "standard_error": 0.072, "cells": 128, "mean_from_the_stack_with_no_layer": 0.177}, "r2SCAN": {"vacuum_step_hafnia_less_silica_eV": -1.778, "slab_gap_eV": 2.988, "highest_filled_state_shares": {"O": 0.95, "Si": 0.0, "Hf": 0.05, "B": 0.0, "Ti": 0.0}, "lowest_empty_state_shares": {"O": 0.21, "Si": 0.0, "Hf": 0.04, "B": 0.01, "Ti": 0.75}, "threshold_shift_V": 0.133, "largest_force_left_eV_per_angstrom": 0.075, "dopants": {"B": {"effective_coordination_number": 2.96, "oxygen_bond_angstrom": 1.376, "share_of_its_oxygens_on_Si": 0.25, "share_of_its_oxygens_on_Hf": 0.56}, "Ti": {"effective_coordination_number": 4.31, "oxygen_bond_angstrom": 1.878, "share_of_its_oxygens_on_Si": 0.11, "share_of_its_oxygens_on_Hf": 0.78}}, "Si_O_Si_bridges": 44, "oxygens_on_one_Si": 8, "O_O_bonds": 0}, "structure_from_the_learned_potentials": {"cell_angstrom": [10.5, 10.5, 29.0], "elements": "O O O O O O Si Si Si O O O Si O Si Si Si Si O O O O O Si O O O Si O O Si O O O Si O O O Si O O Si O O O O O Si Si O Si O O O O O Si O O Si O Si O Si Si Si O O Si O O O O Hf Hf O Hf Hf O O Hf O O O Hf O O O O O O O Hf O Hf O O O O O Hf Hf O O O Hf Hf Hf O Hf O Hf O O O Hf O Hf O O O O O Hf O O O O O Hf O O Hf O Hf O O O Hf O O Hf Hf O B B O O O O O O B O O B B Ti Ti O O O O B O", "tags": "110011000000110100011000011101011011011011000001000010111000010101010111122221121222212121222121212221222112111121121212212111122212111111112212111111111111111111111", "positions_angstrom": [[9.697, 6.473, 12.994], [3.368, 5.013, 10.714], [2.245, 6.961, 6.211], [9.739, 0.756, 5.424], [0.728, 1.184, 11.353], [7.563, 10.088, 10.072], [4.377, 3.445, 6.992], [8.325, 4.834, 6.772], [2.793, 5.748, 7.139], [3.972, 4.904, 6.36], [1.731, 2.239, 9.062], [9.006, 8.667, 5.752], [4.075, 0.984, 11.624], [3.691, 8.521, 13.529], [6.05, 4.673, 9.0], [7.86, 0.027, 11.651], [5.438, 9.182, 6.828], [8.047, 7.608, 6.549], [8.058, 1.578, 7.195], [2.931, 10.5, 11.072], [3.34, 7.497, 11.066], [2.16, 9.079, 7.961], [0.265, 2.458, 7.001], [9.608, 6.411, 8.783], [4.755, 3.789, 8.552], [7.008, 3.769, 9.958], [1.795, 6.726, 13.271], [1.363, 10.202, 11.247], [3.973, 8.956, 6.153], [9.561, 2.787, 10.105], [6.451, 1.424, 7.072], [7.626, 1.702, 11.568], [0.442, 4.989, 14.736], [10.213, 9.863, 7.631], [8.718, 5.974, 11.816], [1.258, 3.683, 11.193], [1.187, 9.284, 5.554], [5.494, 6.034, 9.734], [2.833, 3.807, 11.583], [9.506, 5.06, 7.885], [9.401, 6.119, 10.344], [0.392, 6.461, 14.072], [5.422, 9.258, 8.471], [1.712, 4.614, 7.611], [3.032, 2.526, 6.878], [6.487, 8.022, 6.422], [5.645, 2.652, 6.36], [3.88, 6.344, 9.995], [9.346, 2.083, 6.334], [3.34, 6.514, 8.451], [2.411, 8.58, 6.425], [6.914, 4.845, 7.619], [5.706, 2.571, 14.53], [8.411, 7.38, 8.158], [0.566, 9.525, 10.041], [9.262, 10.436, 12.483], [0.644, 2.455, 10.351], [0.404, 7.352, 8.554], [8.251, 6.157, 5.835], [1.647, 2.975, 7.633], [6.047, 0.08, 6.269], [2.602, 7.93, 12.515], [5.942, 1.275, 8.605], [8.145, 3.118, 10.923], [10.173, 9.781, 6.01], [6.058, 10.411, 9.485], [8.738, 3.546, 5.851], [5.318, 0.309, 10.868], [0.667, 8.96, 8.575], [8.407, 4.364, 11.982], [1.39, 9.056, 12.387], [3.727, 2.505, 11.21], [3.554, 2.434, 15.118], [2.159, 4.244, 22.044], [9.156, 4.238, 22.05], [0.407, 0.103, 21.752], [0.412, 6.828, 23.145], [0.432, 8.13, 19.405], [0.769, 3.675, 17.486], [7.41, 5.353, 21.765], [3.876, 8.808, 15.494], [7.41, 0.104, 21.759], [5.661, 5.684, 23.576], [0.391, 2.824, 21.561], [3.908, 1.575, 23.145], [7.494, 7.048, 11.889], [2.157, 0.435, 23.562], [7.463, 9.137, 17.814], [5.656, 2.872, 23.529], [2.135, 9.13, 19.919], [2.167, 8.128, 23.508], [3.926, 8.077, 21.556], [0.403, 1.576, 23.144], [9.499, 4.257, 19.804], [3.917, 6.83, 23.144], [1.808, 6.833, 18.706], [9.163, 8.125, 23.522], [6.166, 4.134, 16.516], [2.163, 5.688, 23.568], [2.151, 2.874, 23.511], [5.662, 9.49, 22.04], [2.45, 5.021, 18.021], [9.159, 0.43, 23.57], [3.912, 0.104, 21.75], [5.667, 8.126, 23.52], [9.103, 10.366, 17.49], [7.551, 7.973, 19.482], [5.662, 4.239, 22.053], [0.061, 7.523, 15.286], [3.918, 2.425, 19.53], [2.124, 4.124, 19.826], [5.724, 10.238, 17.656], [5.654, 0.429, 23.568], [9.213, 9.269, 19.787], [3.967, 3.63, 17.921], [7.406, 1.576, 23.152], [4.988, 10.41, 15.823], [9.158, 9.489, 22.043], [4.959, 7.135, 15.717], [9.165, 5.682, 23.574], [3.916, 2.825, 21.564], [5.356, 5.379, 14.206], [3.914, 5.352, 21.76], [3.746, 8.002, 19.365], [7.01, 6.297, 18.684], [5.138, 1.065, 18.923], [2.971, 4.82, 15.954], [9.15, 2.873, 23.528], [7.404, 2.823, 21.567], [2.16, 9.494, 22.036], [9.743, 5.435, 17.753], [0.408, 5.35, 21.759], [5.708, 4.915, 18.369], [2.153, 1.534, 19.425], [0.526, 2.591, 19.437], [4.165, 6.137, 18.634], [1.956, 8.751, 16.003], [5.559, 3.878, 19.973], [7.452, 2.592, 15.773], [5.666, 8.848, 19.807], [0.406, 8.075, 21.559], [7.414, 6.83, 23.151], [1.746, 3.517, 14.693], [7.416, 8.074, 21.562], [0.695, 8.338, 16.191], [9.982, 4.193, 17.185], [7.371, 1.046, 16.977], [9.859, 1.278, 18.595], [8.456, 2.058, 14.204], [6.366, 7.599, 13.909], [4.147, 8.901, 17.684], [0.776, 1.896, 14.196], [4.524, 1.87, 14.291], [9.034, 3.501, 16.565], [9.652, 0.016, 15.613], [5.582, 6.698, 14.577], [6.97, 8.008, 12.74], [9.771, 0.886, 14.027], [4.663, 4.141, 15.367], [2.863, 4.029, 13.176], [0.015, 8.714, 17.413], [4.287, 1.027, 13.248], [9.398, 6.696, 19.676], [9.5, 5.437, 19.114], [7.005, 9.362, 12.492]]}, "structure_after_r2SCAN": {"cell_angstrom": [10.5, 10.5, 29.0], "elements": "O O O O O O Si Si Si O O O Si O Si Si Si Si O O O O O Si O O O Si O O Si O O O Si O O O Si O O Si O O O O O Si Si O Si O O O O O Si O O Si O Si O Si Si Si O O Si O O O O Hf Hf O Hf Hf O O Hf O O O Hf O O O O O O O Hf O Hf O O O O O Hf Hf O O O Hf Hf Hf O Hf O Hf O O O Hf O Hf O O O O O Hf O O O O O Hf O O Hf O Hf O O O Hf O O Hf Hf O B B O O O O O O B O O B B Ti Ti O O O O B O", "tags": "110011000000110100011000011101011011011011000001000010111000010101010111122221121222212121222121212221222112111121121212212111122212111111112212111111111111111111111", "positions_angstrom": [[9.811, 6.355, 12.977], [3.479, 5.044, 10.75], [2.245, 6.961, 6.211], [9.739, 0.756, 5.424], [0.805, 1.19, 11.386], [7.635, 10.062, 9.944], [4.377, 3.445, 6.992], [8.325, 4.834, 6.772], [2.793, 5.748, 7.139], [3.972, 4.904, 6.36], [1.731, 2.239, 9.062], [9.006, 8.667, 5.752], [4.162, 0.956, 11.521], [3.914, 8.398, 13.316], [6.05, 4.673, 9.0], [7.957, -0.012, 11.515], [5.438, 9.182, 6.828], [8.047, 7.608, 6.549], [8.058, 1.578, 7.195], [2.995, 10.547, 10.885], [3.391, 7.57, 10.895], [2.16, 9.079, 7.961], [0.265, 2.458, 7.001], [9.608, 6.411, 8.783], [4.755, 3.789, 8.552], [7.036, 3.765, 9.942], [1.934, 6.642, 12.989], [1.458, 10.214, 11.183], [3.973, 8.956, 6.153], [9.649, 2.833, 10.141], [6.451, 1.424, 7.072], [7.7, 1.655, 11.472], [0.755, 4.847, 14.554], [10.213, 9.863, 7.631], [8.801, 5.922, 11.803], [1.414, 3.657, 11.249], [1.187, 9.284, 5.554], [5.543, 6.056, 9.698], [3.009, 3.78, 11.576], [9.506, 5.06, 7.885], [9.472, 6.057, 10.333], [0.627, 6.318, 13.904], [5.422, 9.258, 8.471], [1.712, 4.614, 7.611], [3.032, 2.526, 6.878], [6.487, 8.022, 6.422], [5.645, 2.652, 6.36], [3.934, 6.352, 9.952], [9.346, 2.083, 6.334], [3.34, 6.514, 8.451], [2.411, 8.58, 6.425], [6.914, 4.845, 7.619], [5.967, 2.396, 14.296], [8.411, 7.38, 8.158], [0.59, 9.533, 10.037], [9.397, 10.306, 12.231], [0.723, 2.482, 10.388], [0.404, 7.352, 8.554], [8.251, 6.157, 5.835], [1.647, 2.975, 7.633], [6.047, 0.08, 6.269], [2.726, 7.918, 12.368], [5.942, 1.275, 8.605], [8.185, 3.11, 10.894], [10.173, 9.781, 6.01], [6.108, 10.392, 9.441], [8.738, 3.546, 5.851], [5.419, 0.232, 10.852], [0.667, 8.96, 8.575], [8.419, 4.334, 11.982], [1.566, 9.11, 12.361], [3.888, 2.492, 11.113], [3.856, 2.29, 15.074], [2.677, 4.021, 21.692], [9.674, 4.014, 21.698], [0.925, -0.121, 21.401], [0.93, 6.604, 22.794], [0.92, 7.991, 19.072], [1.243, 3.477, 17.046], [7.928, 5.13, 21.414], [4.276, 8.692, 15.235], [7.928, -0.119, 21.408], [6.179, 5.46, 23.225], [0.909, 2.601, 21.21], [4.426, 1.351, 22.793], [7.629, 7.046, 11.842], [2.675, 0.211, 23.211], [7.929, 8.978, 17.467], [6.174, 2.649, 23.178], [2.638, 8.96, 19.59], [2.685, 7.904, 23.157], [4.444, 7.853, 21.205], [0.921, 1.352, 22.793], [10.014, 4.082, 19.449], [4.435, 6.606, 22.793], [2.281, 6.72, 18.323], [9.681, 7.901, 23.171], [6.598, 4.043, 16.157], [2.681, 5.464, 23.217], [2.668, 2.651, 23.16], [6.18, 9.266, 21.689], [2.928, 4.91, 17.714], [9.677, 0.206, 23.218], [4.43, -0.119, 21.399], [6.185, 7.902, 23.168], [9.521, 10.244, 17.136], [8.051, 7.807, 19.129], [6.18, 4.015, 21.701], [0.438, 7.395, 15.117], [4.401, 2.286, 19.162], [2.612, 3.935, 19.478], [6.197, 10.101, 17.325], [6.172, 0.206, 23.216], [9.692, 9.096, 19.478], [4.46, 3.506, 17.566], [7.924, 1.352, 22.8], [5.416, 10.296, 15.518], [9.676, 9.265, 21.691], [5.15, 6.888, 15.543], [9.683, 5.459, 23.222], [4.434, 2.602, 21.212], [5.696, 5.27, 13.916], [4.432, 5.128, 21.408], [4.248, 7.846, 19.04], [7.515, 6.126, 18.347], [5.615, 0.915, 18.601], [3.361, 4.753, 15.709], [9.668, 2.649, 23.176], [7.922, 2.599, 21.215], [2.678, 9.27, 21.685], [10.238, 5.248, 17.396], [0.926, 5.127, 21.408], [6.188, 4.775, 18.032], [2.651, 1.37, 19.002], [1.023, 2.402, 19.077], [4.638, 5.969, 18.381], [2.353, 8.707, 15.702], [6.078, 3.701, 19.611], [7.82, 2.47, 15.45], [6.171, 8.68, 19.478], [0.924, 7.852, 21.208], [7.932, 6.606, 22.8], [2.022, 3.337, 14.684], [7.934, 7.85, 21.21], [1.113, 8.259, 15.927], [10.426, 4.011, 16.81], [7.79, 0.938, 16.668], [10.332, 1.123, 18.247], [8.834, 1.965, 13.889], [6.492, 7.621, 13.834], [4.619, 8.77, 17.38], [1.124, 1.746, 14.044], [4.746, 1.71, 14.18], [9.442, 3.306, 16.258], [9.992, -0.17, 15.244], [5.807, 6.557, 14.389], [7.099, 8.018, 12.655], [10.122, 0.758, 13.697], [5.004, 4.023, 15.091], [3.169, 3.91, 13.171], [0.461, 8.656, 17.139], [4.356, 0.921, 13.141], [9.905, 6.524, 19.311], [10.002, 5.263, 18.754], [7.104, 9.36, 12.397]]}, "run_times": ["melt and quench of 2 cells with the learned potential PET-MAD, 64 runs (165 atoms): 2,406 to 5,073 s each on 4 vCPUs (AMD EPYC, Intel Xeon).", "r²SCAN relaxation, 128 runs (165 atoms): 118 to 1,093 s each on 16 vCPUs (AMD EPYC, Intel Xeon).", "HSE06 single point, 4 runs (165 atoms): 463 to 652 s each on 16 vCPUs (AMD EPYC, Intel Xeon)."]}